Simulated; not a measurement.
{"formula": "LaPdAs", "space_group": "P6_3/mmc", "property": "shifts of the vibrations at Γ with pressure", "method": {"name": "harmonic modes at Γ, from force constants by perturbation theory in r²SCAN, in cells with 2% less and more volume, with the shape and atoms relaxed", "program": "The DFT code, with our own scripts for the modes and their slopes", "known_error": "In our only test on a metal, Sb, the slope was nearly twice the measured one, while in 14 insulators without moments, half of 62 measured slopes, all under 10 cm⁻¹ per GPa, were met within 0.4."}, "notes": ["A Grüneisen parameter is −d ln ν/d ln V, and a slope is that times the frequency over the bulk modulus, both at zero pressure and 0 K.", "Under 50 cm⁻¹ neither a Grüneisen parameter nor a slope counts as a value, since a small error in the forces can change them much.", "In our tests, two codes' Grüneisen parameters differed by up to 0.15 for lines above 170 cm⁻¹, and mostly by up to 0.4 for those from 90 to 150, and none under 90 was compared. For a line near 90 cm⁻¹ that pressure softens fast, they were −5.9 and −4.4.", "In our tests on 20 non-magnetic metals in r²SCAN, 1.5 times the k-points along each axis changed the highest line's Grüneisen parameter by 3% or less in 18, and by 10 and 14% in the other two.", "The k-points can move a metal's low modes far: in our tests a denser mesh raised one by half in one metal, and made a large imaginary one real in another."], "caution": "Some of these results are doubtful; see the notes after them.", "values": {"highest_mode_slope_cm-1_per_GPa": 4.3, "highest_mode_gruneisen_parameter": 2.04, "least_gruneisen_parameter_of_modes_from_50_cm-1": 0.5, "modes": [{"frequency_cm-1": 32, "symmetry": "A2u", "allowed_in": "infrared", "gruneisen_parameter": null, "slope_cm-1_per_GPa": null, "kinetic_energy_and_motion": "As 50%, Pd 49%"}, {"frequency_cm-1": 63, "symmetry": "B1g", "allowed_in": "neither Raman nor infrared", "gruneisen_parameter": 0.5, "slope_cm-1_per_GPa": 0.3, "kinetic_energy_and_motion": "Pd 73%, As 27%"}, {"frequency_cm-1": 75, "symmetry": "E2u", "allowed_in": "neither Raman nor infrared", "gruneisen_parameter": 2.6, "slope_cm-1_per_GPa": 2.1, "kinetic_energy_and_motion": "La 100%"}, {"frequency_cm-1": 76, "symmetry": "E2g", "allowed_in": "Raman", "gruneisen_parameter": 2.7, "slope_cm-1_per_GPa": 2.2, "kinetic_energy_and_motion": "Pd 70%, As 30%"}, {"frequency_cm-1": 101, "symmetry": "E1u", "allowed_in": "infrared", "gruneisen_parameter": 2.9, "slope_cm-1_per_GPa": 3.1, "kinetic_energy_and_motion": "La 55%, Pd 38%"}, {"frequency_cm-1": 118, "symmetry": "A2u", "allowed_in": "infrared", "gruneisen_parameter": 2.9, "slope_cm-1_per_GPa": 3.5, "kinetic_energy_and_motion": "La 56%, As 27%, Pd 18%"}, {"frequency_cm-1": 125, "symmetry": "B1g", "allowed_in": "neither Raman nor infrared", "gruneisen_parameter": 1.2, "slope_cm-1_per_GPa": 1.6, "kinetic_energy_and_motion": "As 73%, Pd 27%"}, {"frequency_cm-1": 162, "symmetry": "B2u", "allowed_in": "neither Raman nor infrared", "gruneisen_parameter": 1.5, "slope_cm-1_per_GPa": 2.5, "kinetic_energy_and_motion": "La 100%"}, {"frequency_cm-1": 196, "symmetry": "E1u", "allowed_in": "infrared", "gruneisen_parameter": 2.04, "slope_cm-1_per_GPa": 4.2, "kinetic_energy_and_motion": "As 69%, Pd 29%; stretches Pd–As"}, {"frequency_cm-1": 200, "symmetry": "E2g", "allowed_in": "Raman", "gruneisen_parameter": 2.04, "slope_cm-1_per_GPa": 4.3, "kinetic_energy_and_motion": "As 70%, Pd 30%; stretches Pd–As"}], "bulk_modulus_GPa": 96, "percent_change_of_axes_for_1_percent_of_volume": {"a": 0.23, "c": 0.54}}, "structure": {"cell": {"a": 4.407, "c": 8.007}, "sites": [["La", "2a", 0, 0, 0], ["Pd", "2c", "1/3", "2/3", 0.25], ["As", "2d", "1/3", "2/3", 0.75]], "relaxed_in": "r²SCAN", "starting_structure": "a calculated one from the Materials Project"}, "ground_state": {"method": "r²SCAN", "program": "dft", "energy_above_hull_meV_per_atom": 0, "magnetic_order": "none"}, "notes_on_the_results": {"notes": ["If it's really a metal, free electrons largely hide the infrared lines.", "A separate calculation of its harmonic spectrum, by frozen waves, found no imaginary mode at its own wavevectors."]}, "run_times": {"this_property": ["r²SCAN relaxation in a fixed cell, 2 runs (6 atoms, 726 k-points, 1 step): 16 to 17 s each on 4 vCPUs (AMD EPYC).", "r²SCAN relaxation in a fixed cell, 3 runs (6 atoms, 726 k-points, 1 step): 6 to 7 s each on 16 vCPUs (AMD EPYC), summing to 19 s.", "r²SCAN DFPT Γ-point phonons with their ground state, 3 runs (6 atoms, 726 k-points): 2.0 to 3.3 min each on 16 vCPUs (AMD EPYC), summing to 8.4 min.", "Together these used 2.4 vCPU-hours."]}}